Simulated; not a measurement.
{"formula": "Cs2MnTiS4", "space_group": "Fddd", "property": "magnetic ground state among collinear orders", "method": {"name": "r²SCAN+rVV10", "program": "dft", "known_error": "On insulators without a U in our tests, it told rightly whether a magnet has a net moment or is an antiferromagnet in 124 of 135, missed measured ordered moments by 0.4 μB on average, and gave an order to 9 of 22 that really have none. Its competing phases and elements may have used any of our builds. Put on one zero, their energies agreed within 0.13 meV per atom in nine of ten, but about one magnetic run in fifty ended in another state."}, "notes": ["The moments are spins alone, and a site's is that within a sphere whose radius is about 0.4 of its atom's shortest bond.", "Without a U, the gap in r²SCAN+rVV10 of a compound with moments on an open d shell can be several times too narrow."], "caution": "Some of these results are doubtful; see the notes after them.", "structure": {"origin_choice": 2, "cell": {"a": 5.867, "b": 13.774, "c": 24.383}, "sites": [["Cs", "16g", 0.125, 0.125, 0.3006], ["Mn", "8a", 0.125, 0.125, 0.125], ["Ti", "8b", 0.125, 0.125, 0.625], ["S", "32h", 0.1118, 0.281, 0.8239]], "relaxed_in": "r²SCAN+rVV10", "starting_structure": "a calculated one from the Alexandria database"}, "values": {"magnetic_order": "antiferromagnetic", "kind_of_order_is_decided_in_this_method": true, "net_moment_μB_per_formula_unit": 0.0, "site_moments_μB": {"Mn": [3.99, -3.99], "Ti": [0.17, -0.17]}, "list_of_orders": [{"order": "the ground state's order (spins opposed in none of the Mn–Mn pairs at 5.87 Å, all at 7.15 Å and none at 7.49 Å)", "energy_meV_per_magnetic_atom": -1.8}, {"order": "spins opposed in none of the Mn–Mn pairs at 5.87 Å, half at 7.15 Å and all at 7.49 Å", "energy_meV_per_magnetic_atom": -1.7}, {"order": "spins opposed in none of the Mn–Mn pairs at 5.87 Å, half at 7.15 Å and none at 7.49 Å", "energy_meV_per_magnetic_atom": -0.9}, {"order": "parallel spins", "energy_meV_per_magnetic_atom": 0}, {"order": "spins opposed in all of the Mn–Mn pairs at 5.87 Å, 1/4 at 7.15 Å and half at 7.49 Å", "energy_meV_per_magnetic_atom": 5.0}]}, "ground_state": {"method": "r²SCAN+rVV10", "program": "dft", "energy_above_hull_meV_per_atom": 10}, "notes_on_the_results": {"notes": ["By their coarse meshes of k-points, the list's energies can be several meV off.", "Spins are parallel out to 5.87 Å, and opposed in all of the Mn–Mn pairs at 7.15 Å and in none at 7.49 Å. The spins form alternating (001) layers, 6.1 Å apart.", "This is the lowest state found from six collinear starts. The list's distances and energies, per Mn, are from rougher runs with fewer k-points, on the structure relaxed from parallel spins. With the full k-points, and relaxed only where that promised a gain, this state lies 1.8 meV per Mn below parallel spins. Relaxing this order promised next to no gain, so its structure is the one to which the parallel start relaxed. The list leaves out further states, from +5.9 up."]}}